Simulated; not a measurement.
{"formula": "UHSeBr", "space_group": "R3m", "property": "one free layer's structure and bands, and the energy to peel it off the crystal", "method": {"name": "r²SCAN+rVV10", "program": "dft", "known_error": "Layers with moments or a Hubbard U are all but untested against measurement, and in our tests of r²SCAN+rVV10 on others its exfoliation energies lay within the wide scatter of measurements for three crystals and 35% under the one measurement for a fourth, the gaps of 11 monolayers were on average a fifth narrower than tunnelling spectra give on a substrate (which itself narrows them), and the ionisation energies of three dichalcogenides were within 0.15 eV of the usual values on a substrate, so that with the narrow gaps their affinities came out 0.4 to 0.6 eV too large, while wide-gap BN's ionisation energy was 1.5 eV too small."}, "notes": ["A layer's two faces differ, and the crystal's layers all point one way, so the free layer's energy includes that of the field across it, which the crystal lacks.", "The layer is polar, so its ionisation energies and affinities are for its lower face and then its upper one, by the heights in its structure.", "The layer's values leave out spin–orbit coupling, which can narrow a gap by up to about 1 eV, and move its edges, where they have U states.", "The free layer keeps the order of spins that it has within the crystal, and no other was tried.", "With f moments and little or no gap, the free layer can settle with other f orbitals filled than the crystal has, which isn't checked directly, and which probably made an exfoliation energy about 75% too large in one test.", "The shortest contact between the crystal's layers is Se–Br.", "The layer was relaxed with about 14 Å of vacuum between its images, keeping its symmetry, and wasn't tested for distortions or unstable vibrations. Its cell is converged to about 0.3% by its stress, with any steps made between relaxations in fixed cells.", "The space group and the ground state are the bulk crystal's, as are the sizes of the errors in the later notes, though their warnings about the method hold for the layer too.", "The remaining notes are on the crystal's structure and ground state.", "A partly filled 5f shell has several states in r²SCAN, and a calculation can end in one that is up to 0.1 eV per atom above the lowest, with another gap and another ranking of the magnetic orders.", "The ground state's moments on uranium are the spins alone, without the orbital moments that spin–orbit coupling brings. The real moments on uranium, and their order, may be quite different, or they may vanish.", "r²SCAN puts the filled 5f levels of uranium too high and the empty ones too low, so the real gap may be much wider than r²SCAN's.", "r²SCAN+rVV10 can choose the wrong magnetic order, or give one to a crystal that really has none."], "caution": "Some of these results are doubtful; see the notes after them.", "values": {"exfoliation_energy_meV_per_Å2": 18.6, "exfoliation_energy_meV_per_atom": 60, "exfoliation_energy_from_a_better_stacking_meV_per_Å2": 18.9, "layer_band_gap_eV": 0.16, "layer_gap_is_direct": true, "layer_valence_top_at": "Γ", "layer_conduction_bottom_at": "Γ", "layer_ionisation_energy_eV": [6.06, 4.95], "layer_electron_affinity_eV": [5.91, 4.79], "layer_step_in_vacuum_level_eV": 1.11, "layer_magnetic_order": "ferromagnetic", "layer_net_moment_μB_per_formula_unit": 2.0, "layer_thickness_between_outermost_nuclei_Å": 3.75, "layer_strain_when_freed_percent": 0.0, "layer_spacing_in_the_crystal_Å": 6.87, "shortest_contact_between_layers_Å": 3.84}, "structure": {"free_layer": {"layer_group_in_its_standard_setting": "p3m1", "cell": {"a": 3.854, "b": 3.854, "gamma": 120.0}, "columns": ["element", "x", "y", "height_Å", "moment_within_its_sphere_μB"], "atoms": [["U", 0.3333, 0.6667, -0.13, 1.67], ["H", 0.6667, 0.3333, -0.006, 0.0], ["Se", 0.0, 0.0, -1.875, -0.11], ["Br", 0.0, 0.0, 1.875, -0.04]], "relaxed_in": "r²SCAN+rVV10"}, "bulk_crystal": {"cell": {"a": 3.854, "c": 20.596}, "sites": [["U", "3a", 0, 0, 0], ["H", "3a", 0, 0, 0.3384], ["Se", "3a", 0, 0, 0.5813], ["Br", "3a", 0, 0, 0.7628]], "relaxed_in": "r²SCAN+rVV10", "starting_structure": "a calculated one from the Alexandria database"}}, "ground_state": {"method": "r²SCAN+rVV10", "program": "dft", "energy_above_hull_meV_per_atom": 64, "magnetic_order": "ferromagnetic", "kind_of_order_is_decided_in_this_method": false}, "notes_on_the_results": {"notes": ["By an estimate from runs of rigid layers, whose atoms were then relaxed, the crystal would gain 0.3 meV/Å² by sliding its layers to another stacking.", "Where the edges lie is less sure than the gap, since other valleys may come close.", "The layer's gap in HSE06 isn't given, since that is set up only for a layer with a gap of its own whose two faces' vacuum levels differ by under 0.5 eV.", "In the DFT code's r²SCAN+rVV10, with no dipole correction, the layer's gap is 0.12 eV with spin–orbit coupling and 0.15 eV without. The gaps alone don't show whether it has inverted the bands. Without the dipole correction, the field of the layer's images can move both these results, so neither can be set against the 0.16 eV that it has with that correction. The run with the coupling was started with the spins along the layer's normal.", "The gap with spin–orbit coupling isn't given as a value, since its run lacks a dipole correction.", "The remaining notes are on the crystal's structure and ground state.", "The magnetic order is undecided, since the lowest states are too close to rank with confidence."]}, "run_times": {"this_property": ["r²SCAN+rVV10 single point, 5 runs (4 atoms, spin-polarised): from 16 s (64 k-points, cell with vacuum) to 31 s (384 k-points) on 4 vCPUs, summing to 2.1 min.", "r²SCAN+rVV10 single point (4 atoms, 384 k-points, spin-polarised): 19 s on 16 vCPUs (AMD EPYC).", "r²SCAN+rVV10 relaxation in a fixed cell, 2 runs (4 atoms, 64 k-points, spin-polarised, cell with vacuum, 4 steps): 27 to 29 s each on 4 vCPUs (Intel Xeon).", "r²SCAN+rVV10 relaxation in a fixed cell (4 atoms, 384 k-points, spin-polarised, 4 steps): 21 s on 16 vCPUs (AMD EPYC).", "r²SCAN+rVV10 single point with band energies, 2 runs (4 atoms, 64 k-points, bands at 79 k-points, spin-polarised, cell with vacuum): 8 to 10 s each on 16 vCPUs (AMD EPYC).", "r²SCAN+rVV10 single point with band energies, 3 runs (4 atoms, spin-polarised, cell with vacuum): from 16 s (64 k-points, bands at 13 k-points) to 20 s (98 k-points, bands at 15 k-points) on 4 vCPUs (AMD EPYC), summing to 55 s.", "r²SCAN+rVV10+SOC single point with band energies, 2 runs (4 atoms, 98 k-points, cell with vacuum): 10 s (with a search for the band edges over many further k-points) and 14 s (bands at 15 k-points) on 16 vCPUs.", "Together these used 38 vCPU-minutes."]}}